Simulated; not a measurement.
{"formula": "ThTcAsN", "space_group": "P4/nmm", "property": "plasma frequency and Fermi velocity", "method": {"name": "r²SCAN", "program": "The DFT code and BoltzTraP2 26.3.1", "known_error": "In our tests on 28 metals, its plasma frequencies missed the measured ones by 13% in the median and were mostly too high, most of all in the magnets Fe and FeSn, at 1.7 and 2.6 times the measured."}, "notes": ["BoltzTraP2 interpolated the bands from 324 irreducible k-points. The sums over the Fermi surface are at 300 K, without spin–orbit coupling. The plasma frequency is Drude's, unscreened. All electrons are taken to have one mean free path λ, which isn't calculated. Correlations that make electrons heavier are left out.", "These are the figures of the magnetic order that is given, and can change much with that order.", "The remaining notes are on the crystal's structure and ground state.", "r²SCAN can give a metal moments that are too large, or that the real one lacks, and can choose the wrong order."], "caution": "The crystal's structure or ground state is in some doubt; see the notes after the results.", "values": {"plasma_frequency_eV": 2.84, "rms_fermi_velocity_1e5_m_per_s": 4.47, "resistivity_times_mean_free_path_1e-16_ohm_m2": 28.9, "lowest_plasma_frequency_eV": 0.44, "highest_plasma_frequency_eV": 3.46, "resistivity_times_mean_free_path_along_best_axis_1e-16_ohm_m2": 19.4, "resistivity_times_mean_free_path_along_worst_axis_1e-16_ohm_m2": 943, "spin_polarisation_of_current_percent": -6}, "structure": {"origin_choice": 2, "cell": {"a": 4.05, "c": 8.948}, "sites": [["Th", "2c", 0.25, 0.25, 0.3698], ["Tc", "2a", 0.75, 0.25, 0], ["As", "2c", 0.25, 0.25, 0.835], ["N", "2b", 0.75, 0.25, 0.5]], "relaxed_in": "r²SCAN", "starting_structure": "a calculated one from the Alexandria database"}, "ground_state": {"method": "r²SCAN", "program": "dft", "energy_above_hull_meV_per_atom": 0, "magnetic_order": "ferromagnetic", "kind_of_order_is_decided_in_this_method": false}, "notes_on_the_results": {"notes": ["The plasma frequency is 3.46 eV in the ab plane and 0.44 along c, with a root mean square of 2.84.", "The resistivity times λ is 19.4 × 10⁻¹⁶ Ω m² in the ab plane and 943 along c, with a harmonic mean of 28.9.", "The mean plasma frequency is 1.94 eV for the majority spin and 2.06 eV for the minority spin, which add in squares. In these sums the two spins have 0.15 and 0.13 states per eV and atom, with root-mean-square velocities of 4.19 and 4.76 × 10⁵ m/s. With one relaxation time, the current's spin polarisation is 6%, in favour of the minority spin.", "The remaining notes are on the crystal's structure and ground state.", "The magnetic order is undecided, since the lowest states are too close to rank with confidence."]}, "run_times": {"this_property": ["r²SCAN single point with band energies, 5 runs (8 atoms, 576 k-points, spin-polarised): from 12 s (bands at 60 k-points) to 82 s (bands at 320 k-points) on 16 vCPUs (Intel Xeon), summing to 2.6 min.", "BoltzTraP2, band interpolation and Boltzmann transport, 3 runs (8 atoms, 11 bands): from 7 s (60 irreducible k-points) to 7 s (324 irreducible k-points) on 4 vCPUs (AMD EPYC), summing to 21 s.", "Together these used 44 vCPU-minutes."]}}